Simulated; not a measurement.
{"formula": "Cs6MgBr8", "space_group": "Fm-3m", "property": "Bader charges", "method": {"name": "r²SCAN+rVV10, with Bader's analysis of the density", "program": "our DFT code", "known_error": "In our tests on over 100 crystals, our DFT code's and VASP's mean charges of an element differed by 0.01 e in the median, and by about 0.3 e at most, in perchlorates, where our DFT code's match a calculation with all the electrons."}, "notes": ["A Bader charge is not an oxidation state: in a salt it's usually smaller, and in an alloy it also counts how the atoms share the space.", "Our own script averages the atoms' charges, and gives any maximum of the density on a bond between two like atoms of a non-metal or metalloid to those atoms.", "The remaining notes are on the crystal's structure and ground state.", "The gap of a halide in r²SCAN+rVV10 is typically 25 to 35% too narrow, by our tests."], "structure": {"cell": {"a": 14.122}, "sites": [["Cs", "24d", 0, 0.25, 0.25], ["Mg", "4a", 0, 0, 0], ["Br", "8c", 0.25, 0.25, 0.25], ["Br", "24e", 0.1944, 0, 0]], "relaxed_in": "r²SCAN+rVV10", "starting_structure": "a calculated one, made by putting other elements into a structure from the Materials Project or the Crystallography Open Database and relaxing it with the learned potential PET-OMat"}, "values": {"mean_charges_e": {"Cs": 0.84, "Mg": 1.72, "Br": -0.85}, "mean_basin_volumes_Å3": {"Cs": 39.7, "Mg": 6.3, "Br": 44.6}}, "ground_state": {"method": "r²SCAN+rVV10", "program": "our DFT code", "energy_above_hull_meV_per_atom": 78, "magnetic_order": "none"}, "notes_on_the_results": {"notes": ["The basins leave out 15% of the cell, where the density is under 0.001 electrons per bohr³."]}, "run_times": {"this_property": ["Our DFT code, r²SCAN+rVV10 single point with Bader charges (15 atoms, 4×4×4 k-mesh): 59 s on 4 vCPUs (Intel Xeon)."]}}